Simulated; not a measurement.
{"material": "A free film of monoclinic (P2₁/c) Hf0.5Zr0.5O2 with (111) faces, 5 layers of cations thick, at its crystal's own lattice, with 4 × (O replaced by 2 F) on each face of the cell", "series": ["A free film of monoclinic (P2₁/c) Hf0.5Zr0.5O2 with (111) faces, 5 layers of cations thick, at its crystal's own lattice, with both faces ended alike. What changes is the ending.", "A free film of a compound in the phase monoclinic (P2₁/c) with (111) faces, 5 layers of cations thick, at its crystal's own lattice, with 4 × (O replaced by 2 F) on each face of the cell. What changes is the compound.", "A free film of Hf0.5Zr0.5O2 with faces that come from the fluorite cube's {111}, 5 layers of cations thick, at its crystal's own lattice, with 4 × (O replaced by 2 F) on each face of the cell. What changes is the phase and its face.", "A free film of monoclinic (P2₁/c) Hf0.5Zr0.5O2 with (111) faces, 5 layers of cations thick, at its crystal's own lattice, with n × (O replaced by 2 F) on each face of the cell. What changes is the number n.", "A free film of monoclinic (P2₁/c) Hf0.5Zr0.5O2 with (111) faces, at its crystal's own lattice, with 4 × (O replaced by 2 F) on each face of the cell. What changes is the thickness."], "method": "Plane-wave PAW DFT in VASP 6.6.1, with static nuclei and a 600 eV cutoff, on a neutral periodic film of Zr10Hf10O32F16 with 14 Å of vacuum and a dipole correction. It was cut from the crystal's r²SCAN+rVV10 structure (indexed on a cell of 5.107, 5.209 and 5.268 Å at 90.0°, 99.2° and 90.0°), with a face of 7.295 × 7.409 Å at 115.0°. Hf and Zr fill alternate planes, which cross the film. Energies are on a 1×2 k-mesh that is shifted off Γ. Levels are on a 2×2 one with Γ, which can miss a band's edge, and so are HSE06's energies, as differences from r²SCAN+rVV10's. One-shot HSE06 is HSE06's energy and levels on r²SCAN+rVV10's orbitals, without self-consistency. There is no vibrational energy, substrate or electrode. The learned potential PET-MAD, with an electrostatic term of ours, relaxed 3030 arrangements of a face on 4 cuts of the crystal, with the inside held, and then 93 whole films. It also relaxed 4 starts made from the forms that like films take at another thickness or strain, in a smaller cell or in a like compound, or from its own with Hf and Zr exchanged. This film comes from such a start. With steps from PET-MAD, r²SCAN+rVV10 relaxed 10 structures, and this is the lowest that keeps the phase. The others ended +0.03, +0.11, +0.30, +0.35, +0.43, +0.47, +0.52, +0.53 and +0.78 eV from it. No larger cell was searched, and no other phase unless this film or a like one fell into it. Every atom was free, with no symmetry. The other functionals' values are single points on that structure and on its crystal's. By our own marks, a film keeps its phase if at most a twentieth of its middle layers' bonds break, as few are new, and as vectors they lie within 0.42 Å of the crystal's on average. A bond that moves by over 1.2 Å counts as broken.", "known_errors": ["We have no measured energy for this sort of ending.", "The crystals' ionisation energies in HSE06, one-shot or self-consistent, against 9 from photoemission on oxides and GaN: 7% off on average (our mark is 10%), and 3 are too large in size; the changes between them are 71% off (mark 50%), and 24 of 27 go the right way. This missed our marks.", "A search with twice the effort, from another seed, found a lower form, by over 0.02 J/m², in 3 of 34 films with an ending or moved ions that keep their phase. The largest gain was 0.09 J/m², or 8% of their mean surface energy.", "The records give the forms so found, but a film with no such start may have missed as much.", "In PBEsol, Quantum ESPRESSO's energies for each area differ from VASP's by 1.1% on average, in 82 of our bare films.", "On average over the 306 of our bare Hf0.5Zr0.5O2 films that had both, one-shot HSE06 differs from self-consistent HSE06 by 0.2% in the energy for each area, +0.05 eV (+0.6%) in the ionisation energy and +0.13 eV (+2.4%) in the gap."], "doubts": ["It was cut through a plane of cations, which left at least one face grooved or stepped, with its outer plane only partly filled. Its layers here are equal groups of cations in order of their heights as cut, and one may span two planes."], "thickness_at_the_crystal's_density_nm": 1.41, "r²SCAN+rVV10_phase": "Of the 61 bonds that its middle has as cut, it has broken 0, and it has made 0 new. As vectors they lie 0.08 Å from the crystal's. The coordination there is 6.7. So it keeps its phase.", "energies": {"about": "The film's energy over that of its crystal and the gases, for the area of its two faces, so it's their mean. The cell takes up 16 HF and gives off 8 H2O, as free molecules at 0 K.", "surface_energy_J_per_m2": {"r²SCAN+rVV10": -0.852, "r²SCAN": -1.034, "PBEsol": -0.813, "LDA": -0.866, "one-shot HSE06": -0.926}, "the_compound's_usual_phase": "monoclinic (P2₁/c)", "the_film's_energy_over_that_phase's_crystal_and_the_gases_meV_per_cation": {"r²SCAN+rVV10": -260.4, "r²SCAN": -316.1, "PBEsol": -248.4, "LDA": -264.9, "one-shot HSE06": -283.1}, "coverage": "8.17 × (O replaced by 2 F) per nm²", "energy_of_the_change_from_the_bare_film_eV": {"for": "each (O replaced by 2 F)", "r²SCAN+rVV10": -1.907, "r²SCAN": -1.868, "PBEsol": -1.645, "LDA": -1.869, "one-shot HSE06": -1.697, "methods_agree_on_the_sign": "yes"}}, "r²SCAN+rVV10_stress": {"about": "The film's stress beyond its crystal's, as the mean of its two faces. It's positive where a face would shrink, and x is along the cell's first axis.", "surface_stress_N_per_m": {"xx": 1.59, "yy": 1.15, "xy": -0.14}}, "levels_eV": {"the_top's_vacuum_over_the_bottom's": {"r²SCAN+rVV10": 0.53, "r²SCAN": 0.53, "PBEsol": 0.47, "LDA": 0.47}, "about_the_edges": "Against the vacuum beside each face. The film's own edges are its last filled and first empty levels, wherever in the film they lie. The crystal's edges are those of the bulk, placed by the mean potential at the middle layers' cations, so they leave out surface states and confinement.", "the_film's_own_edges": {"r²SCAN+rVV10": {"top": {"ionisation_energy": 9.27, "electron_affinity": 4.95}, "bottom": {"ionisation_energy": 8.75, "electron_affinity": 4.42}, "gap": 4.32}, "one-shot HSE06": {"top": {"ionisation_energy": 10.01, "electron_affinity": 4.48}, "bottom": {"ionisation_energy": 9.48, "electron_affinity": 3.96}, "gap": 5.53}}, "the_crystal's_edges": {"r²SCAN+rVV10": {"top": {"ionisation_energy": 9.31, "electron_affinity": 5.04}, "bottom": {"ionisation_energy": 8.78, "electron_affinity": 4.51}, "gap": 4.27}, "one-shot HSE06": {"top": {"ionisation_energy": 10.04, "electron_affinity": 4.59}, "bottom": {"ionisation_energy": 9.51, "electron_affinity": 4.07}, "gap": 5.45}}, "change_in_the_crystal's_ionisation_energy_from_the_bare_film_as_the_faces'_mean": {"r²SCAN+rVV10": 1.76, "one-shot HSE06": 1.76, "methods_agree_on_the_sign": "yes"}}, "r²SCAN+rVV10_structure": {"about": "Coordinations are Hoppe's effective ones, with their weighted bond lengths. An anion's charge is Bader's, with its hydrogens'. A face's anions are those down to 1.2 Å under its outer layer of cations.", "space_group_within_0.05_A": "P1", "its_cut_leaves_two_like_faces": false, "the_crystal": {"coordination": 6.7, "bond_A": 2.134, "bader_charge_e": 2.66, "anions": ["4 O on 3 cations at 2.09 Å, -1.31 e", "4 O on 4 cations at 2.20 Å, -1.36 e"]}, "layers_of_cations_from_the_top": {"coordination": [6.3, 6.5, 6.7, 6.5, 6.5], "bond_A": [2.085, 2.121, 2.133, 2.118, 2.106], "bader_charge_e": [2.73, 2.68, 2.67, 2.68, 2.75]}, "each_face's_anions_and_any_foreign_ones_inside": {"top": ["3 F on 1 cation at 1.89 Å, -0.67 e", "4 F on 2 cations at 2.12 Å, -0.74 e", "1 F on 3 cations at 2.26 Å, -0.78 e", "2 O on 3 cations at 2.09 Å, -1.30 e"], "bottom": ["1 F on 1 cation at 1.89 Å, -0.67 e", "6 F on 2 cations at 2.13 Å, -0.75 e", "4 O on 3 cations at 2.11 Å, -1.30 e"], "inside": ["1 F on 3 cations at 2.28 Å, -0.79 e"]}, "cell_A": [[7.295, 0.0, 0.0], [-3.13, 6.715, 0.0], [0.0, 0.0, 32.0]], "fractional_positions": {"F": "0.4681 0.7274 0.7812; 0.5395 0.1420 0.7650; 0.8011 0.9946 0.7185; 0.2194 0.8610 0.7153; 0.7357 0.4709 0.7025; 0.4184 0.6299 0.6990; 0.3251 0.2423 0.6867; 0.0044 0.3451 0.6794; 0.2060 0.1517 0.3553; 0.4873 0.0532 0.3363; 0.6487 0.3272 0.2807; 0.4138 0.8893 0.2707; 0.9935 0.2899 0.2699; 0.7428 0.8619 0.2569; 0.9378 0.6401 0.2480; 0.2635 0.5670 0.2188", "Zr": "0.5046 0.9073 0.7367; 0.8514 0.5424 0.6482; 0.2979 0.4671 0.6467; 0.6590 0.1279 0.5603; 0.2174 0.1943 0.5563; 0.0148 0.7809 0.4709; 0.5812 0.8526 0.4692; 0.9532 0.5128 0.3790; 0.3956 0.4590 0.3781; 0.7219 0.0844 0.2955", "O": "0.5348 0.0032 0.6709; 0.9439 0.8484 0.6594; 0.1780 0.6760 0.6346; 0.5747 0.5181 0.6271; 0.1334 0.1793 0.6212; 0.7919 0.2769 0.6144; 0.6969 0.9064 0.5990; 0.3484 0.0101 0.5913; 0.8983 0.6564 0.5816; 0.3028 0.5095 0.5777; 0.5379 0.3380 0.5452; 0.9410 0.1815 0.5388; 0.4915 0.8326 0.5330; 0.1424 0.9334 0.5248; 0.0663 0.5683 0.5096; 0.7119 0.6679 0.5020; 0.2654 0.3223 0.4938; 0.6662 0.1698 0.4890; 0.9016 0.9984 0.4576; 0.3073 0.8526 0.4530; 0.8546 0.4900 0.4434; 0.5181 0.5987 0.4339; 0.4269 0.2344 0.4187; 0.0762 0.3240 0.4133; 0.6271 0.9810 0.4076; 0.0282 0.8324 0.4010; 0.2718 0.6627 0.3758; 0.6777 0.5113 0.3586; 0.8741 0.2488 0.3467; 0.7860 0.8893 0.3319; 0.0126 0.6423 0.3195; 0.4141 0.5417 0.3068", "Hf": "0.2542 0.9837 0.6536; 0.8195 0.0535 0.6524; 0.6252 0.6489 0.5657; 0.1838 0.7198 0.5638; 0.9870 0.3095 0.4771; 0.5484 0.3793 0.4735; 0.3462 0.9610 0.3920; 0.9062 0.0395 0.3877; 0.7398 0.6300 0.2973; 0.2030 0.5986 0.2751"}}, "notes_on_the_results": {"doubts": ["It lies on another cut of the crystal than the one that breaks the fewest bonds, on which it ended higher or left its phase. Like films may lie on either cut, and a difference between them can be mainly due to that.", "The bare film that its change counts from lies on another cut of the crystal, so that change includes rearranging the film from one cut to the other."]}, "run_times": ["a crystal's r²SCAN+rVV10 relaxation in VASP, with steps from PET-MAD (12 atoms): 255 s on 16 vCPUs (AMD EPYC).", "a search of the faces with the learned potential PET-MAD, 8 runs (60 to 68 atoms): 207 to 765 s each on 16 vCPUs (AMD EPYC, Intel Xeon).", "a film's r²SCAN+rVV10 relaxation in VASP, with steps from PET-MAD, 11 runs (60 to 68 atoms): 554 to 1,511 s each on 16 vCPUs (AMD EPYC, Intel Xeon).", "relaxations with the learned potential PET-MAD, 7 runs (60 to 68 atoms): 28 to 81 s each on 8 vCPUs (AMD EPYC, Intel Xeon).", "a film's single points in VASP, in r²SCAN+rVV10, r²SCAN, PBEsol and the LDA, with Bader's charges by critic2, 2 runs (60 to 68 atoms): 1,154 to 1,266 s each on 16 vCPUs (Intel Xeon).", "a film's one-shot HSE06 single point in VASP, after one in r²SCAN+rVV10 (68 atoms): 1,165 s on 32 vCPUs (AMD EPYC).", "a crystal's single points in VASP, in r²SCAN+rVV10, r²SCAN, PBEsol and the LDA, with Bader's charges by critic2 (12 atoms): 268 s on 8 vCPUs (AMD EPYC).", "a crystal's one-shot HSE06 single point in VASP, after one in r²SCAN+rVV10, 2 runs (12 atoms): 210 to 264 s each on 8 vCPUs (AMD EPYC).", "a crystal's single points in VASP, in r²SCAN+rVV10, r²SCAN, PBEsol and the LDA, with Bader's charges by critic2 (12 atoms): 322 s on 16 vCPUs (AMD EPYC).", "a film's one-shot HSE06 single point in VASP, after one in r²SCAN+rVV10 (60 atoms): 1,545 s on 16 vCPUs (AMD EPYC).", "a molecule's r²SCAN+rVV10 relaxation in VASP, and its single points in the other functionals, 2 runs (2 to 3 atoms): 457 to 496 s each on 16 vCPUs (AMD EPYC)."]}